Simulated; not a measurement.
{"formula": "Ba2(HF)3(AsF6)(BF4)2F", "space_group": "P6_3/mmc", "property": "relaxed structure and formation energy", "method": {"name": "r²SCAN", "program": "dft", "known_error": "On oxides and halides in our tests, it missed measured formation enthalpies by 0.07 eV per atom and volumes by 1% on average. Its competing phases and elements may have used any of our builds. Put on one zero, their energies agreed within 0.13 meV per atom in nine of ten, but about one magnetic run in fifty ended in another state."}, "notes": ["The hull is built from a list of measured and predicted phases of these elements, in the same method. Most of those were relaxed by a learned potential and then loosely by DFT, which in a few left the potential's cell as it was.", "A label such as F1 counts that element's sites, in the structure's order.", "Our list of phases has no other structure of this formula, so none was compared.", "The gap of a halide in r²SCAN is typically 25 to 35% too narrow, by our tests."], "caution": "Some of these results are doubtful; see the notes after them.", "values": {"formation_energy_eV_per_atom": -2.921, "energy_above_hull_meV_per_atom": 0, "cohesive_energy_eV_per_atom": 4.54, "band_gap_eV": 6.64, "gap_is_direct": true, "least_direct_gap_eV": 6.64, "density_g_per_cm3": 3.29, "volume_Å3_per_atom": 13.91, "magnetic_order": "none", "dimensions_of_bonding": 3, "is_polar": false, "nearest_neighbours_Å": {"H–F": 1.0, "B–F": 1.4, "As–F": 1.74, "Ba–F": 2.67}, "neighbours": {"Ba": "10 F at 2.67 to 2.82 Å", "B": "4 F (3 at 1.40 and 1 at 1.41 Å)", "As": "6 F at 1.74 Å [AsF₆ octahedron]", "H": "1 F at 1.00 Å, facing 1 F at 1.35 Å (F–H···F 180°)", "F1": "3 H at 1.35 Å", "F2 and F5": "1 B at 1.40 to 1.41 Å and 1 Ba at 2.67 to 2.69 Å", "F3": "1 H at 1.00 Å and 2 Ba at 2.75 Å (Ba–F–Ba 106°)", "F4": "1 As at 1.74 Å and 1 Ba at 2.82 Å"}, "lowest_mixture_of_other_formulas": [{"formula": "Ba(AsF6)(BF4)", "space_group": "Pnma", "share_of_atoms": 0.5, "formation_energy_eV_per_atom": -3.077, "structure_is_from": "the Materials Project"}, {"formula": "BaH6F8", "space_group": "P-62c", "share_of_atoms": 0.288, "formation_energy_eV_per_atom": -2.221, "structure_is_from": "the Materials Project"}, {"formula": "Ba(BF4)2", "space_group": "C2/m", "share_of_atoms": 0.211, "formation_energy_eV_per_atom": -3.502, "structure_is_from": "the Materials Project"}], "energy_above_that_mixture_meV_per_atom": -1}, "structure": {"cell": {"a": 6.92, "c": 17.444}, "sites": [["Ba", "4f", "1/3", "2/3", 0.1236], ["B", "4f", "1/3", "2/3", 0.6105], ["As", "2a", 0, 0, 0], ["H", "6h", 0.1124, 0.2248, 0.25], ["F", "2b", 0, 0, 0.25], ["F", "4f", "1/3", "2/3", 0.5296], ["F", "6h", 0.1959, 0.3918, 0.25], ["F", "12k", 0.1182, 0.2364, 0.0577], ["F", "12k", 0.4435, 0.887, 0.6367]], "relaxed_in": "r²SCAN", "before_relaxation": {"source": "a calculated one from the Materials Project", "space_group": "P6_3/mmc", "cell": {"a": 7.016, "c": 17.893}, "sites": [["Ba", "4f", "1/3", "2/3", 0.1233], ["B", "4f", "1/3", "2/3", 0.609], ["As", "2a", 0, 0, 0], ["H", "6h", 0.1112, 0.2224, 0.25], ["F", "2b", 0, 0, 0.25], ["F", "4f", "1/3", "2/3", 0.5293], ["F", "6h", 0.1948, 0.3896, 0.25], ["F", "12k", 0.1188, 0.2376, 0.0573], ["F", "12k", 0.4433, 0.8866, 0.635]]}}, "notes_on_the_results": {"notes": ["A learned potential took the relaxation's first steps, and DFT finished it. Its relaxation looked for no distortion of lower symmetry, except any that an order of spins or orbitals brings. A separate calculation of its harmonic phonons, in the same method, gave an imaginary mode. That may mean that the crystal would distort at 0 K. These values are for the structure as given.", "Through its 10 F, Ba shares a face with 1 Ba, and corners with 4 B and 3 As. Through its 4 F, B shares corners with 4 Ba. Through its 6 F, As shares corners with 6 Ba.", "The formation energy is relative to bcc Ba, α-rhombohedral B, black As (not its usual form), H₂ molecules and F₂ molecules.", "The relaxed crystal is itself among the listed phases, one from the Materials Project, and the Materials Project or the COD lists a sample in its space group.", "No moments survive from a start with parallel spins.", "The band gap is direct, at Γ."]}, "run_times": {"relaxation_and_ground_state": ["The learned potential PET-MAD, first guess at the structure, which DFT may not use (52 atoms): 18 s on 4 vCPUs (AMD EPYC).", "r²SCAN single point (52 atoms, 32 k-points, spin-polarised): 19 s on 16 vCPUs (AMD EPYC).", "r²SCAN relaxation, 2 runs (52 atoms): 21 s (108 k-points, 2 steps) and 29 s (32 k-points, 7 steps) on 16 vCPUs (AMD EPYC).", "r²SCAN single point with band energies, 2 runs (52 atoms, 32 k-points): 13 s (bands at 3 k-points) and 26 s (bands at 26 k-points) on 16 vCPUs (AMD EPYC).", "Together these used 30 vCPU-minutes."]}}